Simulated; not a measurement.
{"formula": "PtCu5Au2", "space_group": "I4/mmm", "property": "Mössbauer parameters", "of": {"nucleus": "197Au"}, "method": {"name": "r²SCAN", "program": "dft", "known_error": "Those of linear gold(I) were 11 to 38% too small, and those of square-planar gold(III) up to 1.9 mm/s off, most of all where the measured one is near zero."}, "notes": ["Spin–orbit coupling is left out, which can move the gradients at and beside Pt and Au. In our tests it moved some heavy elements' by next to nothing, and Bi's in Bi₂Se₃ by over half."], "values": {"sites": {"Au": {"isomer_shift_mm_per_s": null, "quadrupole_splitting_mm_per_s": 1.04, "Vzz_1e21_V_per_m2": 9.85, "asymmetry": 0, "Vzz_axis": "along c"}}}, "structure": {"cell": {"a": 3.873, "c": 14.458}, "sites": [["Pt", "2a", 0, 0, 0], ["Cu", "2b", 0, 0, 0.5], ["Cu", "8g", 0, 0.5, 0.1179], ["Au", "4e", 0, 0, 0.2493]], "relaxed_in": "r²SCAN", "starting_structure": "a calculated one from the Alexandria database"}, "ground_state": {"method": "r²SCAN", "program": "dft", "energy_above_hull_meV_per_atom": 18, "magnetic_order": "none"}, "notes_on_the_results": {"notes": ["The parameters are for atoms at rest. Velocities are for the γ ray of 77.3 keV. The splitting has the sign of eQVzz, for the ground level's tabulated quadrupole moment Q of +547 mb (Stone, IAEA, INDC(NDS)-0833, 2021).", "At Au the isomer shift comes out as +1.45 mm/s.", "By Löwdin's projections in the DFT code, Au's d orbitals hold 9.74 electrons, and dxy + dx²−y² − (dxz + dyz)/2 − dz² is −0.02, with z along the axis of Vzz. These counts move charge from anions to cations, so they compare only between sites with like neighbours, and to about 0.03 electron. A positive imbalance makes Vzz more positive, but uneven p orbitals, which aren't counted, often outweigh it.", "The isomer shift is against a source in Pt, from the density at the nucleus by a straight line that is fitted to the measured shifts of 12 sites. It misses those by nearly a fifth of their range, so the shift isn't given as a value."]}, "run_times": {"this_property": ["r²SCAN single point with electric field gradients (8 atoms, 3,888 k-points): 51 s on 4 vCPUs (Intel Xeon).", "r²SCAN single point with electric field gradients on a coarser k-mesh as a check (8 atoms, 1,728 k-points): 42 s on 4 vCPUs (Intel Xeon).", "r²SCAN single point (8 atoms, 800 k-points): 27 s on 4 vCPUs (AMD EPYC).", "Together these used 8.0 vCPU-minutes."]}}